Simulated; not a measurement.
{"formula": "La2Ni4ZnAs3", "space_group": "P-4m2", "property": "relaxed structure and formation energy", "method": {"name": "r²SCAN", "program": "dft", "known_error": "On compounds other than oxides and halides in our tests, it missed measured formation enthalpies by 0.06 eV per atom and volumes by 1.6% on average. Its competing phases and elements may have used any of our builds. Put on one zero, their energies agreed within 0.13 meV per atom in nine of ten, but about one magnetic run in fifty ended in another state."}, "notes": ["A learned potential took the relaxation's first steps, and DFT finished it. No distortion of lower symmetry was looked for, except any that an order of spins or orbitals brings, so the crystal may be unstable against one.", "The hull is built from a list of measured and predicted phases of these elements, in the same method. Most of those were relaxed by a learned potential and then loosely by DFT, which in a few left the potential's cell as it was.", "In our tests the cohesive energies of 22 transition metals missed by 0.4 eV per atom on average, and a compound carries its elements' errors in proportion.", "The states at the Fermi level are averaged over about 0.1 eV.", "A label such as Ni1 counts that element's sites, in the structure's order.", "Our list of phases has no other structure of this formula, so none was compared."], "structure": {"cell": {"a": 4.176, "c": 9.645}, "sites": [["La", "2g", 0, 0.5, 0.244], ["Ni", "1a", 0, 0, 0], ["Ni", "1b", 0.5, 0.5, 0], ["Ni", "2g", 0, 0.5, 0.6228], ["Zn", "1c", 0.5, 0.5, 0.5], ["As", "1d", 0, 0, 0.5], ["As", "2g", 0, 0.5, 0.8711]], "relaxed_in": "r²SCAN", "before_relaxation": {"source": "a calculated one from the Alexandria database", "space_group": "P-4m2", "cell": {"a": 4.203, "c": 9.702}, "sites": [["La", "2g", 0, 0.5, 0.2432], ["Ni", "1a", 0, 0, 0], ["Ni", "1b", 0.5, 0.5, 0], ["Ni", "2g", 0, 0.5, 0.6242], ["Zn", "1c", 0.5, 0.5, 0.5], ["As", "1d", 0, 0, 0.5], ["As", "2g", 0, 0.5, 0.8706]]}}, "values": {"formation_energy_eV_per_atom": -0.84, "energy_above_hull_meV_per_atom": 46, "cohesive_energy_eV_per_atom": 4.5, "band_gap_eV": 0.0, "states_at_fermi_level_per_eV_per_atom": 0.56, "unenhanced_sommerfeld_coefficient_mJ_per_K2_per_mol_of_atoms": 1.31, "density_g_per_cm3": 7.92, "volume_Å3_per_atom": 16.82, "magnetic_order": "none", "dimensions_of_bonding": 3, "is_polar": false, "nearest_neighbours_Å": {"Ni–As": 2.39, "Ni–Zn": 2.4, "La–Ni": 3.15}, "neighbours": {"La": "8 Ni (4 at 3.15 and 4 at 3.22 Å), 6 As (4 at 3.15 and 2 at 3.23 Å) and 2 Zn at 3.23 Å [1 more As at 3.60 Å]", "Ni1 and Ni2": "4 As at 2.43 Å, 4 Ni at 2.95 Å and 4 La at 3.15 Å [NiAs₄ tetrahedron, angles 105 to 118°]", "Ni3": "3 As (1 at 2.39 and 2 at 2.40 Å), 2 Zn at 2.40 Å and 4 La at 3.22 Å", "Zn": "4 Ni at 2.40 Å, 4 As at 2.95 Å and 4 La at 3.23 Å", "As1": "4 Ni at 2.40 Å, 4 Zn at 2.95 Å and 4 La at 3.23 Å", "As2": "5 Ni (1 at 2.39 and 4 at 2.43 Å) and 4 La at 3.15 Å"}, "lowest_mixture_of_other_formulas": [{"formula": "LaNi5As3", "space_group": "Cmcm", "share_of_atoms": 0.45, "formation_energy_eV_per_atom": -0.63, "structure_is_by_analogy": true}, {"formula": "LaAs", "space_group": "Fm-3m", "share_of_atoms": 0.3, "formation_energy_eV_per_atom": -1.838, "structure_is_from": "the Materials Project"}, {"formula": "NiZn", "space_group": "P4/mmm", "share_of_atoms": 0.2, "formation_energy_eV_per_atom": -0.254, "structure_is_from": "the Materials Project"}, {"formula": "Ni", "share_of_atoms": 0.05}], "energy_above_that_mixture_meV_per_atom": 46}, "notes_on_the_results": {"notes": ["Through its 6 As, La shares faces with 2 La, edges with 2 La, 9 Ni and 2 Zn, and corners with 8 La (La–As–La 126 to 139°), 10 Ni and 4 Zn. Through their 4 As, Ni1 and Ni2 each share edges with 4 La and 4 Ni, and corners with 8 La and 8 Ni (Ni–As–Ni 118 to 121°). Through its 3 As, Ni3 shares edges with 5 La and 2 Zn, and corners with 2 La, 10 Ni (Ni–As–Ni 104 to 121°) and 4 Zn. Through its 4 As, Zn shares edges with 4 La, 4 Ni and 4 Zn, and corners with 8 La, 8 Ni and 4 Zn (Zn–As–Zn 180°).", "The formation energy is relative to double hcp La, ferromagnetic fcc Ni, hcp Zn and black As (not its usual form).", "The LaNi₅As₃ in the mixture lies 20 meV per atom below a measured form, which is in space group Pnma (COD 7222508).", "No lower state came from starting with parallel or opposed spins."]}, "run_times": {"relaxation_and_ground_state": ["The learned potential PET-OMat, first guess at the structure, which DFT may not use (10 atoms): 9 s on 4 vCPUs (AMD EPYC).", "r²SCAN single point, 10 runs: from 14 s (10 atoms, 216 k-points, light settings) to 56 s (20 atoms, 98 k-points, spin-polarised, light settings) on 4 vCPUs (AMD EPYC), summing to 4.7 min.", "r²SCAN single point, 2 runs (20 atoms, spin-polarised, light settings): 31 s (108 k-points) and 32 s (128 k-points) on 16 vCPUs (AMD EPYC).", "r²SCAN relaxation (10 atoms, 256 k-points, 5 steps): 14 s on 16 vCPUs (AMD EPYC).", "r²SCAN single point with band energies (10 atoms, 256 k-points, bands at 144 k-points): 13 s on 16 vCPUs (AMD EPYC).", "Together these used 43 vCPU-minutes."]}}